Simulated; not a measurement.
{"formula": "YPtAl", "space_group": "Pnma", "property": "relaxed structure and formation energy", "method": {"name": "r²SCAN", "program": "dft", "known_error": "On alloys and other crystals with few anions or none in our tests, it missed measured formation enthalpies by 0.05 eV per atom and volumes by 1.5% on average."}, "notes": ["A learned potential took the relaxation's first steps, and DFT finished it. No distortion of lower symmetry was looked for, except any that an order of spins or orbitals brings, so the crystal may be unstable against one.", "The values with spin–orbit coupling rest on a further run, with no atom moved. All the others leave it out.", "The hull is built from a list of measured and predicted phases of these elements, in the same method. Most of those were relaxed by a learned potential and then loosely by DFT, which in a few left the potential's cell as it was.", "In our tests the cohesive energies of 22 transition metals missed by 0.4 eV per atom on average, and a compound carries its elements' errors in proportion.", "The states at the Fermi level are averaged over about 0.1 eV.", "The formation energy is relative to hcp Y (ferromagnetic in r²SCAN, unlike the real metal; the moments lower it by about 40 meV per atom), fcc Pt and fcc Al."], "caution": "Some of these results are doubtful; see the notes after them.", "values": {"formation_energy_eV_per_atom": -1.241, "energy_above_hull_meV_per_atom": 0, "cohesive_energy_eV_per_atom": 5.71, "band_gap_eV": 0.0, "states_at_fermi_level_per_eV_per_atom": 0.47, "unenhanced_sommerfeld_coefficient_mJ_per_K2_per_mol_of_atoms": 1.11, "density_g_per_cm3": 8.78, "volume_Å3_per_atom": 19.6, "magnetic_order": "none", "formation_energy_with_spin_orbit_eV_per_atom": -1.235, "band_gap_with_spin_orbit_eV": 0.0, "states_at_fermi_level_with_spin_orbit_per_eV_per_atom": 0.46, "dimensions_of_bonding": 3, "is_polar": false, "nearest_neighbours_Å": {"Pt–Al": 2.59, "Y–Pt": 2.86}, "neighbours": {"Y": "5 Pt (1 at 2.86, 2 at 3.03 and 2 at 3.09 Å), 6 Al at 3.06 to 3.29 Å and 4 Y (2 at 3.60 and 2 at 3.61 Å)", "Pt": "4 Al (1 at 2.59, 1 at 2.62 and 2 at 2.67 Å) and 5 Y (1 at 2.86, 2 at 3.03 and 2 at 3.09 Å)", "Al": "4 Pt (1 at 2.59, 1 at 2.62 and 2 at 2.67 Å), 6 Y at 3.06 to 3.29 Å and 2 Al at 3.16 Å"}, "lowest_mixture_of_other_formulas": [{"formula": "YPtAl2", "space_group": "Cmcm", "share_of_atoms": 0.667, "formation_energy_eV_per_atom": -1.08, "structure_is_by_analogy": true}, {"formula": "YPt", "space_group": "Pnma", "share_of_atoms": 0.333, "formation_energy_eV_per_atom": -1.351, "structure_is_from": "the Materials Project"}], "energy_above_that_mixture_meV_per_atom": -71}, "structure": {"cell": {"a": 6.909, "b": 4.424, "c": 7.695}, "sites": [["Y", "4c", 0.027, 0.25, 0.1827], ["Pt", "4c", 0.2755, 0.25, 0.8852], ["Al", "4c", 0.1463, 0.25, 0.5652]], "relaxed_in": "r²SCAN", "before_relaxation": {"source": "a calculated one from the Materials Project", "space_group": "Pnma", "cell": {"a": 6.927, "b": 4.412, "c": 7.697}, "sites": [["Y", "4c", 0.0257, 0.25, 0.1833], ["Pt", "4c", 0.2759, 0.25, 0.8857], ["Al", "4c", 0.147, 0.25, 0.5657]]}}, "notes_on_the_results": {"notes": ["Learned potentials relaxed some other structures of this formula and put them higher, and DFT didn't calculate them, so one may still be lower. The nearest is in space group P-62m, and is estimated to lie about 30 meV per atom higher.", "The relaxed crystal is itself among the listed phases, one from the Materials Project, and the Materials Project or the COD lists a sample in its space group.", "No lower state came from starting with parallel or opposed spins."]}, "run_times": {"relaxation_and_ground_state": ["r²SCAN single point, 7 runs (12 atoms): from 7 s (144 k-points, light settings) to 60 s (144 k-points, spin-polarised, light settings) on 4 vCPUs (AMD EPYC), summing to 4.0 min.", "r²SCAN single point, 4 runs: from 5 s (12 atoms, 400 k-points) to 39 s (24 atoms, 72 k-points, spin-polarised, light settings) on 16 vCPUs (AMD EPYC), summing to 81 s.", "r²SCAN relaxation (12 atoms, 168 k-points, 6 steps): 15 s on 16 vCPUs (AMD EPYC).", "r²SCAN single point with band energies (12 atoms, 180 k-points, bands at 184 k-points): 10 s on 16 vCPUs (AMD EPYC).", "r²SCAN single point with density of states (12 atoms, 108 k-points, 864-point k-mesh for the density of states): 9 s on 16 vCPUs (AMD EPYC).", "r²SCAN+SOC single point with density of states (12 atoms, 108 k-points, 864-point k-mesh for the density of states): 85 s on 16 vCPUs (AMD EPYC).", "Together these used 69 vCPU-minutes."]}}